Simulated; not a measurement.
{"formula": "BaAu2Zn2", "space_group": "P4/nmm", "property": "Bader charges", "method": {"name": "r²SCAN, with Bader's analysis of the density", "program": "our DFT code", "known_error": "In our tests on over 100 crystals, our DFT code's and VASP's mean charges of an element differed by 0.01 e in the median, and by about 0.3 e at most, in perchlorates, where our DFT code's match a calculation with all the electrons."}, "notes": ["Sites are numbered by element in the order of the structure's list, and are given only where an element's atoms differ by 0.05 e or more.", "A Bader charge is not an oxidation state: in a salt it's usually smaller, and in an alloy it also counts how the atoms share the space.", "Our own script averages the atoms' charges, and gives any maximum of the density on a bond between two like atoms of a non-metal or metalloid to those atoms.", "Electrons between the atoms, as in an electride, count as an atom's unless the density has a maximum there.", "The values leave out spin–orbit coupling."], "structure": {"origin_choice": 2, "cell": {"a": 4.755, "c": 10.03}, "sites": [["Ba", "2c", 0.25, 0.25, 0.2456], ["Au", "2a", 0.75, 0.25, 0], ["Au", "2c", 0.25, 0.25, 0.6193], ["Zn", "2b", 0.75, 0.25, 0.5], ["Zn", "2c", 0.25, 0.25, 0.8834]], "relaxed_in": "r²SCAN", "starting_structure": "a calculated one from the Open Quantum Materials Database"}, "values": {"mean_charges_e": {"Ba": 1.33, "Au": -0.95, "Zn": 0.28}, "charges_of_unlike_sites_e": {"Au1": -0.82, "Au2": -1.07, "Zn1": 0.25, "Zn2": 0.31}, "mean_basin_volumes_Å3": {"Ba": 25.8, "Au": 27.6, "Zn": 16.2}}, "ground_state": {"method": "r²SCAN", "program": "our DFT code", "energy_above_hull_meV_per_atom": 14, "magnetic_order": "none"}, "run_times": {"this_property": ["Our DFT code, r²SCAN single point with Bader charges (10 atoms, 384 k-points): 30 s on 4 vCPUs (AMD EPYC)."]}}